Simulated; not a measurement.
{"formula": "Ba5Ag2F12", "space_group": "C2/m", "property": "lattice thermal conductivity", "of": {"temperature_K": 300}, "method": {"name": "harmonic phonons by finite displacements in r²SCAN", "program": "Our DFT code for the forces and phonopy 4.13 for the interpolation, with our own scripts for the force constants and sums", "known_error": "In our tests of r²SCAN, 11 of 136 crystals with a measured structure had an imaginary mode, and in 7 crystals whose lowest mode was at 20i to 73i cm⁻¹, VASP's lay within 9 cm⁻¹ of it."}, "notes": ["Wavevectors q are in the reciprocal axes of the conventional cell.", "The remaining notes are on the crystal's structure and ground state.", "r²SCAN puts Cu's and Ag's filled d levels too high, so such a compound's gap is typically 1 to 2 eV too narrow, and can close."], "caution": "Some of these results are doubtful; see the notes after them.", "values": {"conductivity_W_per_m_K": null}, "structure": {"cell": {"a": 13.906, "b": 6.626, "c": 8.566, "beta": 106.61}, "sites": [["Ag", "4g", 0, 0.2127, 0], ["Ba", "2c", 0, 0, 0.5], ["Ba", "4i", 0.3029, 0, 0.1599], ["Ba", "4i", 0.3223, 0, 0.6556], ["F", "4i", 0.06, 0, 0.2462], ["F", "4i", 0.492, 0, 0.2121], ["F", "8j", 0.1598, 0.2469, 0.5835], ["F", "8j", 0.1735, 0.2858, 0.0849]], "relaxed_in": "r²SCAN", "starting_structure": "a calculated one from the Alexandria database"}, "ground_state": {"method": "r²SCAN", "program": "our DFT code", "energy_above_hull_meV_per_atom": 97, "magnetic_order": "none"}, "notes_on_the_results": {"notes": ["No conductivity was calculated, since the Boltzmann equation needs every phonon to be real.", "There are imaginary modes at 6 of the 6 wavevectors that were calculated. The lowest calculated mode is 53i cm⁻¹ at q = (0, 0, 1/2). It has 75% of its kinetic energy on F and 24% on Ba, and moves the atoms mostly along b. F moves furthest. So the crystal would distort at 0 K, unless zero-point motion prevents it. Heat can make such a structure stable, which harmonic phonons can't show."]}, "run_times": {"this_property": ["Our DFT code, r²SCAN single point (19 atoms, 48 k-points): 37 s on 4 vCPUs (Intel Xeon).", "Our DFT code, r²SCAN single point, 152 runs: from 8 s (19 atoms, 48 k-points) to 56 s (38 atoms, 24 k-points) on 16 vCPUs, summing to 73 min.", "Our DFT code, r²SCAN DFPT permittivity and Born charges with their ground state (19 atoms, 30 k-points, further k-points of its own for the field's response): 40 s on 16 vCPUs (Intel Xeon).", "phonopy, phonon spectrum and thermal properties from given force constants (19 atoms): 18 s on 4 vCPUs (Intel Xeon).", "phonopy, phonon density of states from given force constants (19 atoms): 7 s on 4 vCPUs (Intel Xeon).", "Together these used 20 vCPU-hours."]}}